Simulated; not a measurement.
{"formula": "Ir2GeSb", "space_group": "Pmc2_1", "property": "plasma frequency and Fermi velocity", "method": {"name": "r²SCAN", "program": "The DFT code and BoltzTraP2 26.3.1", "known_error": "In our tests on 28 metals, its plasma frequencies missed the measured ones by 13% in the median and were mostly too high, most of all in the magnets Fe and FeSn, at 1.7 and 2.6 times the measured."}, "notes": ["BoltzTraP2 interpolated the bands from 236 irreducible k-points. The sums over the Fermi surface are at 300 K, without spin–orbit coupling. The plasma frequency is Drude's, unscreened. All electrons are taken to have one mean free path λ, which isn't calculated. Correlations that make electrons heavier are left out."], "values": {"plasma_frequency_eV": 3.64, "rms_fermi_velocity_1e5_m_per_s": 7.71, "resistivity_times_mean_free_path_1e-16_ohm_m2": 29.1, "lowest_plasma_frequency_eV": 2.67, "highest_plasma_frequency_eV": 4.93, "resistivity_times_mean_free_path_along_best_axis_1e-16_ohm_m2": 15.6, "resistivity_times_mean_free_path_along_worst_axis_1e-16_ohm_m2": 57.2}, "structure": {"cell": {"a": 3.791, "b": 6.469, "c": 5.685}, "sites": [["Ir", "2a", 0, 0.0718, 0], ["Ir", "2b", 0.5, 0.469, 0.0233], ["Ge", "2a", 0, 0.3539, 0.7243], ["Sb", "2b", 0.5, 0.1612, 0.329]], "relaxed_in": "r²SCAN", "starting_structure": "a calculated one from the Open Quantum Materials Database"}, "ground_state": {"method": "r²SCAN", "program": "dft", "energy_above_hull_meV_per_atom": 42, "magnetic_order": "none"}, "notes_on_the_results": {"notes": ["The plasma frequency is 4.93 eV along a, 2.89 along b and 2.67 along c, with a root mean square of 3.64. On their own k-mesh, these sums have 0.15 states per eV and atom at the Fermi level.", "The resistivity times λ is 15.6 × 10⁻¹⁶ Ω m² along a, 46.3 along b and 57.2 along c, with a harmonic mean of 29.1."]}, "run_times": {"this_property": ["r²SCAN single point with band energies (8 atoms, 320 k-points, bands at 105 k-points): 28 s on 4 vCPUs (AMD EPYC).", "r²SCAN single point with band energies, 2 runs (8 atoms, 320 k-points): 14 s (bands at 236 k-points) and 24 s (bands at 320 k-points) on 16 vCPUs (AMD EPYC).", "BoltzTraP2, band interpolation and Boltzmann transport, 2 runs (8 atoms, 4 bands): 6 s (236 irreducible k-points) and 7 s (105 irreducible k-points) on 4 vCPUs (AMD EPYC).", "Together these used 13 vCPU-minutes."]}}